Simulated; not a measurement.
{"formula": "CsRb2SiF7", "space_group": "P4/mbm", "property": "infrared spectrum", "method": {"name": "r²SCAN, from the harmonic vibrations at Γ and the Born charges", "program": "dft", "known_error": "In our tests of r²SCAN on 200 measured infrared and Raman lines of 41 crystals, half of the frequencies were within 1.6% and nine in ten within 7%, soft ones worst, but no intensity was compared with a measurement."}, "notes": ["By symmetry, the optical modes are 4A1g + 3B1g + 4B2g + 5Eg, seen in Raman spectra alone; 6A2u + 12Eu, seen in infrared spectra alone; and 3A1u + 3A2g + 5B1u + B2u, seen in neither.", "Only a few kinds of bond are examined in naming a mode's motion, so it may also stretch others.", "The lines are at their harmonic, transverse frequencies. Stability away from Γ wasn't calculated. Intensities are areas, averaged over directions and for a mole of the formula as it's written. A relative one has the largest as 100, and is null where symmetry forbids the line. Brackets give the direction of the field that is absorbed. Only the main shares of the kinetic energy are given.", "The remaining notes are on the crystal's structure and ground state.", "The gap of a halide in r²SCAN is typically 25 to 35% too narrow, by our tests."], "structure": {"cell": {"a": 8.031, "c": 5.859}, "sites": [["Cs", "2a", 0, 0, 0], ["Rb", "4h", 0.1935, 0.6935, 0.5], ["Si", "2d", 0, 0.5, 0], ["F", "2b", 0, 0, 0.5], ["F", "4g", 0.1488, 0.6488, 0], ["F", "8k", 0.3948, 0.8948, 0.2068]], "relaxed_in": "r²SCAN", "starting_structure": "a measured one from the Crystallography Open Database"}, "values": {"infrared_active_lines": 18, "strongest_line_cm-1": 709, "its_intensity_km_per_mol": 1072, "total_intensity_km_per_mol": 2630, "highest_polar_longitudinal_frequency_cm-1": 781, "lines": [{"frequency_cm-1": 52, "symmetry": "Eu (⊥ c)", "relative_intensity": 1, "raman_active": false, "kinetic_energy": "Cs 69%, F 16%"}, {"frequency_cm-1": 54, "symmetry": "A1u", "relative_intensity": null, "raman_active": false, "kinetic_energy": "Cs 92%"}, {"frequency_cm-1": 56, "symmetry": "B1g", "relative_intensity": null, "raman_active": true, "kinetic_energy": "Rb 98%"}, {"frequency_cm-1": 64, "symmetry": "A2u (∥ c)", "relative_intensity": 0, "raman_active": false, "kinetic_energy": "Cs 62%, F 24%"}, {"frequency_cm-1": 66, "symmetry": "Eu (⊥ c)", "relative_intensity": 0, "raman_active": false, "kinetic_energy": "Cs 74%, Rb 23%"}, {"frequency_cm-1": 67, "symmetry": "B1u", "relative_intensity": null, "raman_active": false, "kinetic_energy": "Rb 61%, F 32%"}, {"frequency_cm-1": 68, "symmetry": "Eg", "relative_intensity": null, "raman_active": true, "kinetic_energy": "F 75%, Rb 25%", "motion": "turns SiF₆ groups"}, {"frequency_cm-1": 77, "symmetry": "Eu (⊥ c)", "relative_intensity": 4, "raman_active": false, "kinetic_energy": "Rb 66%, F 18%"}, {"frequency_cm-1": 79, "symmetry": "A1g", "relative_intensity": null, "raman_active": true, "kinetic_energy": "Rb 100%"}, {"frequency_cm-1": 84, "symmetry": "Eg", "relative_intensity": null, "raman_active": true, "kinetic_energy": "F 80%, Rb 20%", "motion": "turns SiF₆ groups"}, {"frequency_cm-1": 93, "symmetry": "A2g", "relative_intensity": null, "raman_active": false, "kinetic_energy": "F 86%", "motion": "turns SiF₆ groups"}, {"frequency_cm-1": 96, "symmetry": "Eg", "relative_intensity": null, "raman_active": true, "kinetic_energy": "Rb 55%, F 45%"}, {"frequency_cm-1": 96, "symmetry": "Eu (⊥ c)", "relative_intensity": 4, "raman_active": false, "kinetic_energy": "F 47%, Rb 40%"}, {"frequency_cm-1": 98, "symmetry": "B1g", "relative_intensity": null, "raman_active": true, "kinetic_energy": "F 98%", "motion": "turns SiF₆ groups"}, {"frequency_cm-1": 98, "symmetry": "A2g", "relative_intensity": null, "raman_active": false, "kinetic_energy": "Rb 86%"}, {"frequency_cm-1": 105, "symmetry": "B1u", "relative_intensity": null, "raman_active": false, "kinetic_energy": "F 51%, Rb 39%", "motion": "shifts SiF₆ groups"}, {"frequency_cm-1": 109, "symmetry": "B2g", "relative_intensity": null, "raman_active": true, "kinetic_energy": "Rb 100%"}, {"frequency_cm-1": 113, "symmetry": "Eu (⊥ c)", "relative_intensity": 8, "raman_active": false, "kinetic_energy": "F 59%, Rb 16%", "motion": "shifts SiF₆ groups"}, {"frequency_cm-1": 119, "symmetry": "A2u (∥ c)", "relative_intensity": 8, "raman_active": false, "kinetic_energy": "Rb 54%, F 38%"}, {"frequency_cm-1": 123, "symmetry": "Eu (⊥ c)", "relative_intensity": 14, "raman_active": false, "kinetic_energy": "F 94%"}, {"frequency_cm-1": 158, "symmetry": "Eu (⊥ c)", "relative_intensity": 1, "raman_active": false, "kinetic_energy": "F 96%"}, {"frequency_cm-1": 167, "symmetry": "A2u (∥ c)", "relative_intensity": 13, "raman_active": false, "kinetic_energy": "F 92%"}, {"frequency_cm-1": 168, "symmetry": "A1u", "relative_intensity": null, "raman_active": false, "kinetic_energy": "F 92%"}, {"frequency_cm-1": 257, "symmetry": "B2u", "relative_intensity": null, "raman_active": false, "kinetic_energy": "F 100%", "motion": "bends SiF₆ groups"}, {"frequency_cm-1": 258, "symmetry": "A1u", "relative_intensity": null, "raman_active": false, "kinetic_energy": "F 100%", "motion": "bends SiF₆ groups"}, {"frequency_cm-1": 263, "symmetry": "Eu (⊥ c)", "relative_intensity": 0, "raman_active": false, "kinetic_energy": "F 99%", "motion": "bends SiF₆ groups"}, {"frequency_cm-1": 266, "symmetry": "B1u", "relative_intensity": null, "raman_active": false, "kinetic_energy": "F 100%", "motion": "bends SiF₆ groups"}, {"frequency_cm-1": 272, "symmetry": "A2u (∥ c)", "relative_intensity": 0, "raman_active": false, "kinetic_energy": "F 100%", "motion": "bends SiF₆ groups"}, {"frequency_cm-1": 388, "symmetry": "B2g", "relative_intensity": null, "raman_active": true, "kinetic_energy": "F 100%", "motion": "bends SiF₆ groups"}, {"frequency_cm-1": 390, "symmetry": "A1g", "relative_intensity": null, "raman_active": true, "kinetic_energy": "F 100%", "motion": "bends SiF₆ groups"}, {"frequency_cm-1": 395, "symmetry": "Eg", "relative_intensity": null, "raman_active": true, "kinetic_energy": "F 100%", "motion": "bends SiF₆ groups"}, {"frequency_cm-1": 396, "symmetry": "B1g", "relative_intensity": null, "raman_active": true, "kinetic_energy": "F 100%", "motion": "bends SiF₆ groups"}, {"frequency_cm-1": 404, "symmetry": "A2g", "relative_intensity": null, "raman_active": false, "kinetic_energy": "F 100%", "motion": "bends SiF₆ groups"}, {"frequency_cm-1": 468, "symmetry": "Eu (⊥ c)", "relative_intensity": 9, "raman_active": false, "kinetic_energy": "F 82%, Si 18%", "motion": "bends SiF₆ groups"}, {"frequency_cm-1": 469, "symmetry": "Eg", "relative_intensity": null, "raman_active": true, "kinetic_energy": "F 100%", "motion": "stretches Si–F antisymmetrically"}, {"frequency_cm-1": 472, "symmetry": "Eu (⊥ c)", "relative_intensity": 5, "raman_active": false, "kinetic_energy": "F 83%, Si 17%", "motion": "bends SiF₆ groups"}, {"frequency_cm-1": 478, "symmetry": "B1u", "relative_intensity": null, "raman_active": false, "kinetic_energy": "F 80%, Si 20%", "motion": "bends SiF₆ groups"}, {"frequency_cm-1": 479, "symmetry": "A2u (∥ c)", "relative_intensity": 6, "raman_active": false, "kinetic_energy": "F 80%, Si 20%", "motion": "bends SiF₆ groups"}, {"frequency_cm-1": 482, "symmetry": "A1g", "relative_intensity": null, "raman_active": true, "kinetic_energy": "F 100%", "motion": "stretches Si–F antisymmetrically"}, {"frequency_cm-1": 498, "symmetry": "B2g", "relative_intensity": null, "raman_active": true, "kinetic_energy": "F 100%", "motion": "stretches Si–F antisymmetrically"}, {"frequency_cm-1": 649, "symmetry": "B2g", "relative_intensity": null, "raman_active": true, "kinetic_energy": "F 100%", "motion": "stretches Si–F symmetrically"}, {"frequency_cm-1": 650, "symmetry": "A1g", "relative_intensity": null, "raman_active": true, "kinetic_energy": "F 100%", "motion": "stretches Si–F symmetrically"}, {"frequency_cm-1": 708, "symmetry": "B1u", "relative_intensity": null, "raman_active": false, "kinetic_energy": "Si 63%, F 37%", "motion": "stretches Si–F antisymmetrically"}, {"frequency_cm-1": 708, "symmetry": "A2u (∥ c)", "relative_intensity": 58, "raman_active": false, "kinetic_energy": "Si 63%, F 37%", "motion": "stretches Si–F antisymmetrically"}, {"frequency_cm-1": 709, "symmetry": "Eu (⊥ c)", "relative_intensity": 100, "raman_active": false, "kinetic_energy": "Si 62%, F 38%", "motion": "stretches Si–F antisymmetrically"}, {"frequency_cm-1": 759, "symmetry": "Eu (⊥ c)", "relative_intensity": 14, "raman_active": false, "kinetic_energy": "Si 63%, F 37%", "motion": "stretches Si–F antisymmetrically"}]}, "ground_state": {"method": "r²SCAN", "program": "dft", "energy_above_hull_meV_per_atom": 0, "magnetic_order": "none"}, "notes_on_the_results": {"notes": ["The Born charges, as means over directions and each element's atoms, are 1.33 for Cs, 1.25 for Rb, 3.47 for Si and −1.04 for F. A line's dipole needn't follow from the mean Born charges, since their principal values run from −1.44 to −0.79 for F."]}, "run_times": {"this_property": ["r²SCAN DFPT Γ-point phonons, permittivity and Born charges with their ground state (22 atoms, 24 k-points, further k-points of its own for the field's response): 23 s on 16 vCPUs (AMD EPYC)."]}}